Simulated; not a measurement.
{"film": "amorphous In–Ga oxide (In:Ga = 3:1)", "defect": "one added H", "method": "Plane-wave PAW DFT in VASP 6.6.1, with the potentials In_d, Ga_d_GW, Zn, O and H, at 450 eV, in a periodic amorphous cell of about 72 metal atoms, made self-consistent at the one k-point (¼, ¼, ¼). Each run begins with a rough one in PBEsol, which in a charged cell gives a BRMIX warning, as it starts from neutral atoms. Every run is a single point at a structure that r²SCAN relaxed in our DFT code, in a cell that a learned potential had quenched. A defect's structure is a minimum from a search about one site. It needn't be the lowest there, nor its charge the stable one. The cell has one defect for about 100 O, and a uniform background cancels any charge. Its O are matched to the perfect film's by the least movement, which also names any vacant site, and a distance from the defect is from the nearest of that site and its H. r²SCAN and LAK are meta-GGAs, and HSE06 is a screened hybrid. A quadrupole coupling, as NMR sees it, is C_Q = eQV_zz/h, where V_zz is the largest principal value in size of the electric field gradient at the nucleus, with the atoms at rest and no spin. η is that tensor's asymmetry, from 0 to 1, and near 1 the sign of C_Q means little. Q is 2.85783 for ²H, −25.58 for ¹⁷O, 772 for ¹¹⁵In, 107 for ⁷¹Ga and 122 for ⁶⁷Zn, in mb (Pyykkö, Mol. Phys. 116, 1328, 2018), the last good to 8%. The cores are frozen, so their polarisation is left out. The atoms described are any H, any hydroxyl's O, the nearest metal to any H on metal and, where electrons are trapped, the nearby metal or pair of metals whose spheres gain most s electrons in r²SCAN. Beside an H, those must also match the metals that hold the electrons in our DFT code. If that leaves no O or no metal, the most changed one is added, which is that within 4 Å whose 1s level the defect moves most, up or down. In, Ga and Zn count as bonded to O within 2.65, 2.35 and 2.5 Å, and to H within 2.45, 2.2 and 2.25, and H to O within 1.3.", "film's_making": "The film is modelled by 8 cubic, periodic and stoichiometric cells of 180 atoms, with no surface and no hydrogen of their own. A learned potential cooled each from a melt, at 10 K/ps from 1,900 to 700 K, at no pressure. r²SCAN relaxed the cells to zero pressure, though a cube keeps a shear stress of about 1 GPa, and aged them: it put a vacancy (neutral, and +2) or a proton at each O, or a hydride beside each metal atom, relaxed, undid that and relaxed again, and kept any form that was over 0.04 eV lower with no O–O or metal–metal bond. A wider search can still find lower ones. A sputtered or ALD film isn't made so, and its structure may differ.", "known_errors": "Against PySCF's r²SCAN with all electrons in 11 small molecules, the gradients at In, Ga and Zn were on average 10 to 12% too small with the usual potentials, and 2 to 4% with semicore ones, which free the next s and p shells. With either they were about 4% too small at O, and 3% too large at H. In four cells of amorphous InGaZnO₄, semicore potentials raised In's by 10%, Ga's by 9% and Zn's by 4%. No value here is corrected for that. In five defects' cells with the usual potentials, a cutoff of 600 eV or four k-points moved an element's in r²SCAN by under 1% on average. No larger cell was tried, and no second code has repeated a film.", "lab_check": "Against seven measured couplings of Zn, Ga and O in crystalline oxides and hydroxides, r²SCAN's median miss was 20%, which misses our bar of 15%, LAK's 20% and HSE06's 18%. r²SCAN's were 20 to 26% too small at three Ga, 43% at the one Zn, and up to 17% too large at three O. With semicore potentials, which we tried afterwards, its median miss was 18%. We found none at In or H, or in a film.", "series": "Quadrupole couplings: added H atoms in amorphous In–Ga oxide (In:Ga = 3:1)", "cell": {"name": "cell 3, site 130", "atoms_with_no_defect": "In54 Ga18 O108", "side_Å": 13.35, "film's_density_g/cm³": 6.51}, "charge": "−1", "hydrogen_is": "H on metal", "atoms_within_4_Å_of_the_defect_or_described_below,_by_their_numbers_in_this_cell,_xyz_in_Å": "H 180: 0.00 0.00 0.00; In 9: 0.20 1.82 0.24; In 51: 0.43 -1.32 1.44; O 141: -0.70 -2.23 -0.09; O 160: 1.21 0.54 2.11; O 130: -2.00 1.58 -0.49; O 150: 1.27 1.90 -1.62; Ga 65: -0.06 -2.13 -1.88; O 115: -0.92 -0.77 -2.71; In 33: -2.60 -0.27 -1.48; O 153: 2.63 -1.98 0.72; O 159: -0.67 2.66 2.08; O 116: 3.36 0.80 -0.01; O 135: 1.76 -2.15 -2.08; O 87: -1.34 -1.45 2.90; O 154: 1.77 3.08 1.13; Ga 62: 3.02 1.36 -1.72; O 89: -3.82 -0.23 0.39", "about_this_form": ["This form came from a search for H on metal, which usually isn't the lowest at this charge: in r²SCAN a hydroxyl beside a metal–metal bond is often lower."], "nuclei": [{"nucleus": "²H of atom 180", "is": "an H on metal", "neighbours_(and_how_many_O_each_metal_has)": "In at 1.84 Å (6 O), In at 2.00 Å (5 O); nearest O at 2.33 and 2.49 Å", "C_Q_MHz": {"r²SCAN": 0.049, "LAK": 0.051, "HSE06": 0.049}, "η": {"r²SCAN": 0.47, "LAK": 0.47, "HSE06": 0.46}}, {"nucleus": "¹⁷O of atom 160", "is": "the most changed O within 4 Å", "neighbours_(and_how_many_O_each_metal_has)": "In at 2.10 Å (6 O), In at 2.13 Å (5 O), In at 2.20 Å (6 O), In at 2.48 Å (6 O)", "from_the_defect_Å": 2.49, "in_the_perfect_film": "In at 2.12 Å (5 O), In at 2.19 Å (6 O), In at 2.20 Å (6 O), In at 2.50 Å (6 O)", "moved_from_there_Å": 0.48, "in_the_perfect_film_in_r²SCAN": {"C_Q_MHz": 3.02, "η": 0.69}, "C_Q_MHz": {"r²SCAN": 3.19, "LAK": 2.99, "HSE06": 3.4}, "η": {"r²SCAN": 0.65, "LAK": 0.61, "HSE06": 0.66}}, {"nucleus": "¹¹⁵In of atom 9", "is": "the nearest metal to an H on metal", "neighbours": "O at 2.14, 2.20, 2.21, 2.33, 2.41 and 2.48 Å; H at 1.84 Å; nearest metal In at 3.33 Å", "from_the_defect_Å": 1.84, "in_the_perfect_film": "O at 2.11, 2.17, 2.18, 2.19, 2.21 and 2.32 Å; nearest metal In at 3.21 Å", "moved_from_there_Å": 0.12, "in_the_perfect_film_in_r²SCAN": {"C_Q_MHz": 182, "η": 0.34}, "C_Q_MHz": {"r²SCAN": 210, "LAK": 209, "HSE06": 219}, "η": {"r²SCAN": 0.62, "LAK": 0.63, "HSE06": 0.6}}], "other_atoms_within_4_Å": {"columns": "the atom (and its neighbours), its distance from the defect in Å, C_Q in MHz in the perfect film in r²SCAN, the same here in r²SCAN, LAK and HSE06, and η here in r²SCAN", "rows": ["In 51 (5 O and 1 H, was 5 O) 2.00 -259 277 276 290 0.69", "O 141 (In2Ga) 2.34 2.78 3.07 2.80 3.23 0.49", "O 130 (In4, was In3) 2.60 3.60 -2.16 -2.01 -2.28 0.67", "O 150 (In2Ga) 2.80 4.83 4.64 4.27 4.87 0.68", "Ga 65 (4 O) 2.84 21.0 17.6 17.6 18.2 0.59", "O 115 (In2Ga) 2.97 5.53 5.74 5.41 5.96 0.06", "In 33 (5 O) 3.00 310 305 302 321 0.65", "O 153 (In3Ga) 3.37 2.68 2.53 2.36 2.67 0.56", "O 159 (In3Ga) 3.45 -2.99 -3.10 -2.92 -3.20 0.78", "O 116 (InGa2) 3.45 5.04 4.91 4.49 5.16 0.20", "O 135 (In2Ga) 3.47 5.45 5.59 5.16 5.88 0.09", "O 87 (In3Ga) 3.51 1.87 1.95 1.83 2.06 0.45", "O 154 (In4) 3.73 -1.47 -1.58 -1.49 -1.66 0.51", "Ga 62 (4 O) 3.73 -13.7 -14.6 -14.7 -15.4 0.26", "O 89 (In4) 3.85 2.28 2.50 2.40 2.56 0.60"]}, "run_times": ["r²SCAN ground state, with core levels and field gradients, in VASP, 2 runs (180 to 181 atoms): 557 to 660 s each on 16 vCPUs (AMD EPYC, Intel Xeon).", "LAK ground state, with core levels and field gradients, in VASP (181 atoms): 803 s on 16 vCPUs (Intel Xeon).", "HSE06 ground state, with core levels and field gradients, in VASP (181 atoms): 3,388 s on 16 vCPUs (Intel Xeon)."]}